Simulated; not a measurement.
{"formula": "CaNi2Sn", "space_group": "R-3m", "property": "relaxed structure and formation energy", "method": {"name": "r²SCAN", "program": "dft", "known_error": "On alloys and other crystals with few anions or none in our tests, it missed measured formation enthalpies by 0.05 eV per atom and volumes by 1.5% on average. Its competing phases and elements may have used any of our builds. Put on one zero, their energies agreed within 0.13 meV per atom in nine of ten, but about one magnetic run in fifty ended in another state."}, "notes": ["A learned potential took the relaxation's first steps, and DFT finished it. No distortion of lower symmetry was looked for, except any that an order of spins or orbitals brings, so the crystal may be unstable against one.", "The values with spin–orbit coupling rest on a further run, with no atom moved. All the others leave it out.", "The hull is built from a list of measured and predicted phases of these elements, in the same method. Most of those were relaxed by a learned potential and then loosely by DFT, which in a few left the potential's cell as it was.", "In our tests the cohesive energies of 22 transition metals missed by 0.4 eV per atom on average, and a compound carries its elements' errors in proportion.", "The states at the Fermi level are averaged over about 0.1 eV.", "The formation energy is relative to fcc Ca, ferromagnetic fcc Ni and grey Sn.", "r²SCAN puts grey tin, the reference for Sn, about 0.1 eV per atom too far below white tin, the metal (against the real difference in Mehl et al., arXiv:2010.07168). So a metal's formation energy can be about 0.1 eV too high for each Sn atom, as our fit to measured intermetallics also finds, with a wide scatter. That changes its energy above the hull only where elemental Sn is a competing phase."], "values": {"formation_energy_eV_per_atom": -0.327, "energy_above_hull_meV_per_atom": 49, "cohesive_energy_eV_per_atom": 3.99, "band_gap_eV": 0.0, "states_at_fermi_level_per_eV_per_atom": 0.57, "unenhanced_sommerfeld_coefficient_mJ_per_K2_per_mol_of_atoms": 1.34, "density_g_per_cm3": 5.79, "volume_Å3_per_atom": 19.8, "magnetic_order": "none", "formation_energy_with_spin_orbit_eV_per_atom": -0.328, "band_gap_with_spin_orbit_eV": 0.0, "states_at_fermi_level_with_spin_orbit_per_eV_per_atom": 0.56, "dimensions_of_bonding": 3, "is_polar": false, "nearest_neighbours_Å": {"Ni–Sn": 2.52, "Ca–Ni": 2.77}, "neighbours": {"Ca": "8 Ni (2 at 2.77 and 6 at 3.28 Å, the nearest two 180° apart) and 6 Sn at 3.50 Å", "Ni": "3 Sn at 2.52 Å, 3 Ni at 2.58 Å and 4 Ca (1 at 2.77 and 3 at 3.28 Å)", "Sn": "6 Ni at 2.52 Å and 6 Ca at 3.50 Å [distorted icosahedron]"}, "lowest_mixture_of_other_formulas": [{"formula": "Ca2NiSn2", "space_group": "C2/m", "share_of_atoms": 0.625, "formation_energy_eV_per_atom": -0.602, "structure_is_from": "OQMD"}, {"formula": "Ni", "share_of_atoms": 0.375}], "energy_above_that_mixture_meV_per_atom": 49}, "structure": {"cell": {"a": 4.322, "c": 14.687}, "sites": [["Ca", "3a", 0, 0, 0], ["Ni", "6c", 0, 0, 0.1888], ["Sn", "3b", 0, 0, 0.5]], "relaxed_in": "r²SCAN", "before_relaxation": {"source": "a calculated one from the Alexandria database", "space_group": "R-3m", "cell": {"a": 4.361, "c": 14.749}, "sites": [["Ca", "3a", 0, 0, 0], ["Ni", "6c", 0, 0, 0.1903], ["Sn", "3b", 0, 0, 0.5]]}}, "notes_on_the_results": {"notes": ["Another structure of this formula, one from Alexandria in space group Pmma, lies 5 meV per atom below the crystal. That structure has a formation energy of −0.333 eV per atom and 18.2 Å³ per atom, and is listed with 8 atoms in its primitive cell. On its own mesh of k-points, that structure's gap is zero in r²SCAN.", "No lower state came from starting with parallel or opposed spins."]}, "run_times": {"relaxation_and_ground_state": ["The learned potential PET-OMat, first guess at the structure, which DFT may not use (4 atoms): 8 s on 4 vCPUs (Intel Xeon).", "r²SCAN single point, 9 runs: from 5 s (4 atoms, 448 k-points, light settings) to 14 s (8 atoms, 256 k-points, spin-polarised, light settings) on 4 vCPUs (AMD EPYC), summing to 84 s.", "r²SCAN single point, 2 runs (8 atoms, 256 k-points, spin-polarised, light settings): 8 s each on 16 vCPUs (AMD EPYC).", "r²SCAN relaxation (4 atoms, 675 k-points, 6 steps): 9 s on 4 vCPUs (AMD EPYC).", "r²SCAN relaxation (4 atoms, 2,700 k-points, 5 steps): 13 s on 16 vCPUs (AMD EPYC).", "r²SCAN single point with band energies (4 atoms, 675 k-points, bands at 292 k-points): 17 s on 4 vCPUs (AMD EPYC).", "r²SCAN single point with density of states (4 atoms, 1,960 k-points): 18 s on 4 vCPUs (AMD EPYC).", "r²SCAN+SOC single point with density of states (4 atoms, 1,960 k-points): 21 s on 16 vCPUs (AMD EPYC).", "Together these used 22 vCPU-minutes."]}}